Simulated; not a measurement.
{"formula": "Pd", "space_group": "P6_3/mmc", "property": "relaxed structure and formation energy", "method": {"name": "r²SCAN", "program": "dft", "known_error": "On elements in our tests, it missed measured volumes by 1.5% on average. Its competing phases and elements may have used any of our builds. Put on one zero, their energies agreed within 0.13 meV per atom in nine of ten, but about one magnetic run in fifty ended in another state."}, "notes": ["A learned potential took the relaxation's first steps, and DFT finished it. No distortion of lower symmetry was looked for, except any that an order of spins or orbitals brings, so the crystal may be unstable against one.", "The hull is built from a list of measured and predicted phases of these elements, in the same method. Most of those were relaxed by a learned potential and then loosely by DFT, which in a few left the potential's cell as it was.", "In our tests the cohesive energies of 22 transition metals missed by 0.4 eV per atom on average, and a compound carries its elements' errors in proportion.", "The states at the Fermi level are averaged over about 0.1 eV.", "The relaxed crystal is itself among the listed phases, one from the Materials Project."], "caution": "Some of these results are doubtful; see the notes after them.", "structure": {"cell": {"a": 2.749, "c": 4.594}, "sites": [["Pd", "2c", "1/3", "2/3", 0.25]], "relaxed_in": "r²SCAN", "before_relaxation": {"source": "a calculated one from the Open Quantum Materials Database", "space_group": "Cmcm", "cell": {"a": 2.674, "b": 4.986, "c": 4.556}, "sites": [["Pd", "4c", 0, 0.1527, 0.25]]}}, "values": {"formation_energy_eV_per_atom": 0.033, "energy_above_hull_meV_per_atom": 33, "cohesive_energy_eV_per_atom": 4.07, "band_gap_eV": 0.0, "states_at_fermi_level_per_eV_per_atom": 1.37, "unenhanced_sommerfeld_coefficient_mJ_per_K2_per_mol_of_atoms": 3.23, "density_g_per_cm3": 11.75, "volume_Å3_per_atom": 15.03, "magnetic_order": "ferromagnetic", "kind_of_order_is_decided_in_this_method": true, "net_moment_μB_per_formula_unit": 0.42, "dimensions_of_bonding": 3, "is_polar": false, "nearest_neighbours_Å": {"Pd–Pd": 2.75}, "neighbours": {"Pd": "12 Pd (6 at 2.75 and 6 at 2.79 Å) [anticuboctahedron]"}}, "measured": ["Measured on Pd (Fm-3m): Sommerfeld coefficient 9.42 mJ/(K²·mol of atoms) (low-temperature calorimetry).", "Measured on Pd (fcc, Fm-3m): Sommerfeld coefficient 9.36 mJ/(K²·mol of atoms).", "Measured on Pd (Fm-3m): Sommerfeld coefficient 9.9 mJ/(K²·mol of atoms) (low-temperature heat capacity).", "Measured on Pd (Fm-3m): band gap 0 eV (a metal, no gap).", "Measured on Pd (phase not stated): band gap 0 eV (a metal, no gap).", "Measured on Pd (Fm-3m): cohesive energy 90.4 kcal/mol, or 3.92 eV per atom.", "Measured on Pd (Fm-3m): cohesive energy 90.1 kcal/mol (298 K).", "Measured on Pd (fcc, Fm-3m): cohesive energy 378.2 kJ/mol (heat of sublimation).", "Measured on Pd (Fm-3m): density 12 g/cm³ (near STP).", "Measured on Pd (Fm-3m): density 12.02 g/cm³ (wrought metal).", "Measured on Pd (Fm-3m): density 11.995 g/cm³ (293 K, X-ray).", "Measured on Pd (Fm-3m): volume 14.75 Å³/atom (diffraction).", "Measured on Pd (Fm-3m): volume 14.71 Å³/atom (diffraction)."], "notes_on_the_results": {"notes": ["The crystal's relaxation began in space group Cmcm with 2 atoms in the primitive cell, and ended within 0.03 Å of the higher symmetry of space group P6_3/mmc.", "The formation energy is relative to fcc Pd (ferromagnetic in r²SCAN, unlike the real metal; the moments lower that metal by about 10 meV per Pd atom).", "Another structure of this formula, a measured one (COD 9008478) in space group Fm-3m, lies 33 meV per atom below the crystal. That structure has a formation energy of 0.000 eV per atom and 15.0 Å³ per atom, and is listed with 1 atom in its primitive cell. On its own mesh of k-points, that structure's gap is zero in r²SCAN.", "DFT often gives a metal weak moments that the real one lacks, so this one's may not be real."]}, "run_times": {"relaxation_and_ground_state": ["The learned potential PET-MAD, first guess at the structure, which DFT may not use (2 atoms): 12 s on 4 vCPUs (AMD EPYC).", "r²SCAN single point, 9 runs: from 6 s (2 atoms, 320 k-points, spin-polarised) to 21 s (4 atoms, 1,024 k-points, spin-polarised, light settings) on 4 vCPUs (AMD EPYC), summing to 1.9 min.", "r²SCAN single point (8 atoms, 512 k-points, spin-polarised, light settings): 12 s on 16 vCPUs (AMD EPYC).", "r²SCAN relaxation, 3 runs (2 atoms): from 15 s (3,240 k-points, spin-polarised, 8 steps) to 21 s (6,912 k-points, spin-polarised, 4 steps) on 16 vCPUs (AMD EPYC), summing to 51 s.", "r²SCAN relaxation (2 atoms, 3,240 k-points, 8 steps): 22 s on 4 vCPUs (AMD EPYC).", "r²SCAN single point (2 atoms, 2,025 k-points, spin-polarised, light settings): 53 s on 4 vCPUs (AMD EPYC).", "r²SCAN single point with band energies (2 atoms, 6,912 k-points, bands at 1,027 k-points, spin-polarised): 14 s on 16 vCPUs (AMD EPYC).", "Together these used 34 vCPU-minutes."]}}